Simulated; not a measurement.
{"formula": "La2Ni3OsSi4", "space_group": "P-4m2", "property": "orbital make-up of the electronic states", "method": {"name": "r²SCAN, with Löwdin's projections of the states", "program": "our DFT code", "known_error": "In our tests on 61 crystals, our DFT code and VASP agreed within 0.05 eV on a centre and 1 point on a share nine times in ten, but another choice of orbitals often changes a share by 10 to 60% of itself, and typically moves a centre by 0.1 eV, or by 0.3 for an early metal's d and 0.7 for a metal's p."}, "notes": ["Our DFT code projects the states on free atoms' orbitals, made orthogonal by Löwdin's method, and our own script averages over energy, so counts and shares are approximate.", "A shell's centre is the mean energy of the middle 80% of its filled states, over all its element's atoms, and its marks are the means around their 10% and 90% points. Its count includes its share of the bonds, so a formally empty shell has one too.", "Energies are from the Fermi level, and states are counted down to −12 eV, or −17 for La 5d and Si 3p. A shell may have gaps between its marks, so its centre is a mean and needn't be a level. Weight in a distant band can pull a mark far out, and the centre too.", "Densities of states are of both spins, and are converged to about 5%, except beside narrow peaks and in dips. Those at the Fermi level are averaged over about 0.1 eV, so beside a steep edge they take in its tail.", "The rest of the states lies in shells that aren't named, such as most elements' outer s, or in no orbital, as between the atoms. Most metals' empty p shells aren't projected on, so their neighbours' counts and shares take in part of that weight.", "The d shell of La is wide enough to take in part of the neighbours' states, so its weight in the filled states and at the Fermi level can be too high.", "The f shell of La is empty in the free atom, so its count is mixed in from other states, and its weight in the filled states and at the Fermi level depends much on the projection.", "These states are calculated without spin–orbit coupling, which would split Os 5d."], "structure": {"cell": {"a": 4.066, "c": 9.924}, "sites": [["La", "2g", 0, 0.5, 0.2606], ["Ni", "1a", 0, 0, 0], ["Ni", "2g", 0, 0.5, 0.6198], ["Os", "1b", 0.5, 0.5, 0], ["Si", "1c", 0.5, 0.5, 0.5], ["Si", "1d", 0, 0, 0.5], ["Si", "2g", 0, 0.5, 0.8725]], "relaxed_in": "r²SCAN", "starting_structure": "a calculated one from the Alexandria database"}, "values": {"filled_shells": {"La 5d": {"electrons_per_atom": 2.4, "centre_eV": -3.01, "lower_mark_eV": -8.2, "upper_mark_eV": -0.5}, "La 4f": {"electrons_per_atom": 0.2, "centre_eV": -2.07, "lower_mark_eV": -5.4, "upper_mark_eV": -0.4}, "Ni 3d": {"electrons_per_atom": 8.8, "centre_eV": -2.31, "lower_mark_eV": -3.7, "upper_mark_eV": -1.2}, "Os 5d": {"electrons_per_atom": 7.2, "centre_eV": -2.88, "lower_mark_eV": -5.5, "upper_mark_eV": -1.0}, "Si 3p": {"electrons_per_atom": 2.9, "centre_eV": -3.52, "lower_mark_eV": -7.6, "upper_mark_eV": -0.8}}, "states_at_the_fermi_level_per_eV_per_atom": 0.37, "mean_states_per_eV_per_atom_in_ranges_from_the_fermi_level": {"−1.5 to 0 eV": 0.66, "−0.3 to 0 eV": 0.38, "0 to 0.3 eV": 0.49, "0 to 1.5 eV": 0.44}, "shares_at_the_fermi_level_percent": {"La 5d": 29, "Si 3p": 25, "Ni 3d": 20, "Os 5d": 13, "La 4f": 3, "the rest": 10}, "states_at_the_fermi_level_per_eV_per_atom_of_its_element": {"La 5d": 0.55, "La 4f": 0.056, "Ni 3d": 0.25, "Os 5d": 0.48, "Si 3p": 0.23}}, "ground_state": {"method": "r²SCAN", "program": "our DFT code", "energy_above_hull_meV_per_atom": 0, "magnetic_order": "none"}, "notes_on_the_results": {"notes": ["Within 1.5 eV of the Fermi level the density of states, per eV and atom and averaged over about 0.1 eV, is highest (1.08) at the lower end of that range. Within 1.5 eV of the Fermi level it is lowest (0.31) at +1.00 eV."]}, "run_times": {"this_property": ["Our DFT code, r²SCAN single point with density of states (10 atoms, 324 k-points, 1,792-point k-mesh for the density of states): 60 s on 16 vCPUs (Intel Xeon)."]}}